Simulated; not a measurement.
{"property": "capture of carriers at a defect's level", "host": "4H-SiC", "formula": "SiC", "space_group": "P6_3mc", "defect": "Al on a site of Si next to an interstitial O", "symbol": "Al_Si–O_i", "level": "(0/-1)", "lies_on": "the quasi-cubic site of Si", "series": ["Capture at the levels of Al_Si–O_i in 4H-SiC", "Capture at the (0/-1) level of Al_Si in 4H-SiC, alone and with a neighbouring defect", "Capture at the (0/-1) level of O_i in 4H-SiC, alone and with a neighbouring defect"], "method": "Every value is calculated by DFT, and not measured, in our plane-wave PAW DFT code. Each is under its method's name: the screened hybrid HSE06; DD-r²SCAN, which is r²SCAN with a share of 1/ε∞ = 0.151 of unscreened exact exchange; the middle-range hybrid HISS; or plain r²SCAN, whose gap is too narrow. The cell has 160 sites, on r²SCAN's lattice, with a shifted 2×2×2 k-mesh and smooth cutoffs centred on 510 eV (HSE06 and HISS) and 540 eV (DD-r²SCAN and r²SCAN). Each charge's start came from a search of many sites, shapes and spins in r²SCAN and HSE06, on an earlier build. HSE06 relaxed those starts. To find two states that a downhill path joins, one charge's structure is then given the other charge and relaxed. Each method relaxed both states at those spins, and followed each along the line through the minima, with closed shells kept unpolarised. Lower electronic states were searched for at both minima's structures, and not at the other points. The points take a looser SCF tolerance than the default, which moved a test's energy by under 0.2 meV. Where the carrier leaves its orbital on the defect, the difference of the two curves is extended as a straight line. Levels have Kumagai and Oba's correction (Phys. Rev. B 89, 195205), and count from that method's own band edges. The ions beyond the cell are added, as a second vibration that a point charge displaces, to the relaxation energies, Huang–Rhys factors, light, barriers and cross-sections. Cross-sections follow Alkauskas, Yan and Van de Walle (Phys. Rev. B 90, 075202), on each method's anharmonic curves. All take HSE06's electron–phonon coupling with the bands within 26 meV of the edge, uncorrected for the cell's charge, and a point charge's Sommerfeld factor at HSE06's harmonic mean mass. That analysis is by our own code. There is no spin–orbit coupling, dispersion term, vibrational entropy or narrowing of the gap by vibrations.", "lab_check": {"result": "This kind missed most of the marks that were set before it was compared with measurements. Only its levels passed. The figures are HSE06's, mostly for Si, Ge and GaN, and no gate oxide or silicon nitride was checked.", "levels": "Passed in HSE06 and DD-r²SCAN, and missed in the other two. 55 of 57 were found, and missed by 0.13 eV on average (10% of the gap), and by up to 0.67. DD-r²SCAN's missed by 0.13, HISS's by 0.18 and r²SCAN's by 0.28. Differences within a host missed by 0.14 eV, which is 90% of their mean size, though those over 0.2 eV had the right sign in 93% of pairs. The only three in oxides (Ga₂O₃ and ZnO) were all about 0.4 eV too shallow (34 to 71% of their depth). HSE06's gaps of GaN and AlN are 8% too narrow, and the other hybrids' 5 to 16% too wide. Oxides' gaps may be further off.", "relaxation_energies": "Missed. 20 were too large by 0.17 eV on average (53% of the measured mean), as an offset and not a factor, and the other hybrids' were larger still. In GaN about 0.07 eV of that comes from how the measured ones are defined. Changes within a host were good to 28%, and those over 0.1 eV had the right sign in 96% of pairs. Ten phonon energies were 37% too low, largely as they leave out the ions beyond the cell.", "light": "Missed. All 16 energies were too low, by 0.45 eV on average (17%; DD-r²SCAN's missed by 12% and HISS's by 11%) and by up to 1.3 in ZnO, though changes over 0.2 eV within a host all had the right sign. Ten widths in GaN were within 11% on average, but their order was unreliable.", "cross_sections": "Missed badly. 30 of 44 got a value. The 16 that release under three times their relaxation energy were off by a median factor of 10, and by up to 10⁵. The other 14 were off by a median factor of about 6,000, and by up to 10¹⁰ or more, nearly all too low, as were all 7 at attractive centres.", "barriers": "Missed. The cross-sections' own had a value for only 11, which missed by 0.02 eV on average, or as much as their size. Of the 16 classical barriers on the curves, 8 were under 0.1 eV, and the rest were 0.12 to 2.3 eV. So a high barrier or a small cross-section here doesn't show that the real capture is slow."}, "known_error": "A random sample, of 69 levels of 25 defects, was repeated in HSE06 in a cell about twice as large, at one k-point. In gaps over 2 eV the levels moved by 0.3% of the gap on average, the relaxation energies by 1.5% of their mean and the barriers by 5% of theirs. In narrower gaps those were 1.3%, 7% and 27%, the last mostly in a few cases. Cross-sections typically moved under twofold, but at worst by over 10⁵ (in Ge). By the later, fuller set of those repeats, about one in nine distances between the minima, and one in seven Huang–Rhys factors, moved by 10% or more. Searching 26 crossings in all coordinates changed their barriers by about 20% of their mean, and lowered 5 by over 0.1 eV. In a small cell, VASP's HSE06 repeated 172 sums of the two relaxation energies to 0.3% of their mean in the wider gaps, and to 0.5% in the narrower. In one more it ended in another electronic state, and was 55% higher. A barrier that rests on an extended curve is rough. Searching 61 defects again, with three times the random moves, found a lower state at 7 of their 183 stable charges (4%).", "definitions": "Q is the mass-weighted distance along the straight line from the higher charge's minimum (x = 0) to the lower's (x = 1). A charge's relaxation energy is its energy at the other's structure above its own minimum. Its phonon energy is from the cell's curvature along Q about that minimum, and its Huang–Rhys factor counts the phonons in its relaxation. A barrier on the curves is the least classical energy at which the two states meet, with the carrier at its band's edge. Tunnelling or a crossing off the line can make a real activation energy far lower, and a repulsive centre's field adds to it. Marcus's is (released − λ)²/4λ, for the mean relaxation energy λ, where the two are within twofold. A capture is inverted if it releases more than the final charge's relaxation energy. Light's energies are vertical ones, between the level and that band's edge. They're given where they lie in the gap and both charges keep the carrier on the defect, and don't show that it glows. A width is at half height, for a Gaussian. It takes one vibration along the line for all those in the cell, and so is narrower than they would give wherever soft and stiff ones both take part. A cross-section is for direct capture by many phonons alone, into one final structure, and is the coefficient over √(3kT/m), with the density-of-states mass. It leaves out capture through excited or hydrogen-like states, other vibrations, Auger capture and light, so a real one can be far larger. The carrier is taken to be in its band, though many oxides trap holes by themselves. A host's atom between the sites, with an empty site beside it, has sometimes just swung aside by about 1 Å, with its bonds whole. A small v is a vacancy.", "notes_with_values_in_HSE06_unless_they_name_another_method": ["Some of these results are doubtful; see the notes after them."], "band_gap_eV": {"HSE06": 3.14, "DD-r²SCAN": 3.5, "HISS": 3.68, "r²SCAN": 2.61}, "level_above_valence_band_eV": {"HSE06": 1.47, "DD-r²SCAN": 1.66, "HISS": 1.82, "r²SCAN": 1.13}, "distance_between_the_minima_u½Å": {"HSE06": 1.82, "DD-r²SCAN": 1.85, "HISS": 1.95, "r²SCAN": 1.77}, "longest_move_of_an_atom_Å": {"HSE06": 0.22, "DD-r²SCAN": 0.23, "HISS": 0.24, "r²SCAN": 0.21}, "part_of_each_relaxation_energy_from_ions_beyond_the_cell_eV": 0.09, "states": [{"charge": 0, "net_spin_μB": 1, "structure_in_HSE06": "One Al lies on a 4-fold site of Si, with 1 O at 1.87 Å and 4 C at 1.93 to 2.36 Å. One O lies 0.84 Å from a 4-fold site of C, with 1 C at 1.36 Å, 1 Si at 1.66 Å and 1 Al at 1.87 Å. Those two atoms are 1.87 Å apart. Of the host's other atoms, these have drawn apart: Si–C from 1.90 to 2.62 Å.", "relaxation_energy_eV": {"HSE06": 0.78, "DD-r²SCAN": 0.82, "HISS": 0.93, "r²SCAN": 0.7}, "phonon_energy_meV": {"HSE06": 38, "DD-r²SCAN": 38, "HISS": 39, "r²SCAN": 37}, "Huang_Rhys_factor": {"HSE06": 19.0, "DD-r²SCAN": 20.0, "HISS": 22.0, "r²SCAN": 17.0}}, {"charge": -1, "net_spin_μB": 0, "structure_in_HSE06": "One Al lies on a 4-fold site of Si, with 1 O at 1.91 Å and 4 C at 1.98 to 1.99 Å. One O lies 0.94 Å from a 4-fold site of C, with 1 C at 1.41 Å, 1 Si at 1.60 Å and 1 Al at 1.91 Å. Those two atoms are 1.91 Å apart. Of the host's other atoms, these have drawn apart: Si–C from 1.90 to 2.74 Å.", "relaxation_energy_eV": {"HSE06": 0.97, "DD-r²SCAN": 1.01, "HISS": 1.1, "r²SCAN": 0.92}, "phonon_energy_meV": {"HSE06": 60, "DD-r²SCAN": 61, "HISS": 62, "r²SCAN": 60}, "Huang_Rhys_factor": {"HSE06": 15.0, "DD-r²SCAN": 16.0, "HISS": 17.0, "r²SCAN": 15.0}}], "electron_capture": {"reaction": "Al_Si–O_i(0) + e⁻ → Al_Si–O_i(-1)", "centre": "neutral", "energy_released_eV": {"HSE06": 1.67, "DD-r²SCAN": 1.84, "HISS": 1.86, "r²SCAN": 1.48}, "Marcus's_barrier_eV": {"HSE06": 0.18, "DD-r²SCAN": 0.23, "HISS": 0.18, "r²SCAN": 0.14}, "emitted_light_eV": {"HSE06": 0.7, "DD-r²SCAN": 0.83, "HISS": 0.76, "r²SCAN": 0.56}, "its_width_at_0_K_eV": {"HSE06": 0.47, "DD-r²SCAN": 0.48, "HISS": 0.47}, "absorbed_light_that_frees_the_carrier_eV": {"HSE06": 2.44, "DD-r²SCAN": 2.66, "HISS": 2.79, "r²SCAN": 2.18}, "direct_multiphonon_cross_section_at_300_K_cm²": {"HSE06": 1.1e-16, "DD-r²SCAN": 2e-17, "HISS": 4.6e-17, "r²SCAN": 4.4e-16}, "its_range_among_the_hybrids_in_decades": 0.7, "in_HSE06": {"coupling_eV_per_u½Å": 0.035, "coupling_taken_at": "Al_Si–O_i(-1)", "Sommerfeld_factor_at_300_K": 1.0, "coefficient_at_300_K_cm³_per_s": 2.2e-09, "cross_section_cm²": {"150 K": 7.4e-17, "450 K": 1.8e-16}, "its_activation_energy_near_300_K_eV": 0.03}}, "hole_capture": {"reaction": "Al_Si–O_i(-1) + h⁺ → Al_Si–O_i(0)", "centre": "attractive", "energy_released_eV": {"HSE06": 1.47, "DD-r²SCAN": 1.66, "HISS": 1.82, "r²SCAN": 1.13}, "barrier_rests_on_an_extended_curve_in": "HSE06, DD-r²SCAN, HISS and r²SCAN", "barrier_on_the_curves_eV": {"HSE06": "0.2 to 0.4, by where the extension begins", "DD-r²SCAN": "0.3 to 0.6, by where the extension begins", "HISS": "0.3 to 0.5, by where the extension begins"}, "Marcus's_barrier_eV": {"HSE06": 0.1, "DD-r²SCAN": 0.15, "HISS": 0.16, "r²SCAN": 0.03}, "emitted_light_eV": {"HSE06": 0.7, "DD-r²SCAN": 0.84, "HISS": 0.89, "r²SCAN": 0.43}, "its_width_at_0_K_eV": {"HSE06": 0.44, "DD-r²SCAN": 0.45, "HISS": 0.49}, "absorbed_light_that_frees_the_carrier_eV": {"HSE06": 2.44, "DD-r²SCAN": 2.67, "HISS": 2.92, "r²SCAN": 2.05}, "doubts_on_the_cross_section": "An attractive centre often captures much faster through its hydrogen-like states.", "direct_multiphonon_cross_section_at_300_K_cm²": {"r²SCAN": 2.5e-15}, "in_HSE06": {"coupling_eV_per_u½Å": 0.012, "coupling_taken_at": "Al_Si–O_i(0)", "Sommerfeld_factor_at_300_K": 13.0}}, "agreement_between_methods": {"the_level_lies": {"in the gap's lower half": "HSE06, DD-r²SCAN, HISS and r²SCAN"}, "the_electron's_capture_is": {"inverted": "HSE06, DD-r²SCAN, HISS and r²SCAN"}, "the_hole's_capture_is": {"inverted": "HSE06, DD-r²SCAN, HISS and r²SCAN"}, "range_of_λ_among_the_hybrids_as_percent_of_its_mean": 15}, "atoms_in_HSE06": {"orbital_that_takes_the_carrier": "By Löwdin's projections at x = 0.5 and one k-point, which can make like atoms differ, it has 55% on C1 (mostly p), 9% on C4 (mostly p) and 8% on O1 (mostly p), and 3% on the half of the atoms that is furthest from the defect.", "bonds_and_near_distances_that_change_most_Å_from_0_to_-1": ["C1–Al1 2.355 → 1.980", "Si1–O1 1.665 → 1.599", "Si2–C4 1.881 → 1.823", "C3–Al1 1.930 → 1.987", "C2–Al1 1.929 → 1.984", "C1–O1 1.361 → 1.410"], "columns": "atom | place at x = 0, in Å from the defect's middle | move to x = 1, in Å | moments at x = 0 and 1, in μB | Bader charges likewise", "nearest_atoms": ["Al1 | 0.00 0.70 0.62 | 0.00 -0.17 0.08 | 0.04 0.00 | 2.41 2.42", "O1 | 0.00 -0.70 -0.62 | 0.01 -0.01 -0.14 | 0.11 0.00 | -1.56 -1.53", "C1 | -0.01 -1.64 0.36 | 0.00 0.20 0.09 | 0.50 0.00 | -0.97 -1.59", "Si1 | -0.01 -1.17 -2.22 | 0.00 -0.03 -0.06 | 0.02 0.00 | 2.97 2.98", "C2 | -1.64 1.47 -0.05 | 0.03 -0.03 0.02 | 0.00 0.00 | -2.91 -2.89", "C3 | 1.64 1.48 -0.05 | -0.04 -0.03 0.02 | 0.00 0.00 | -2.90 -2.89", "C4 | 0.00 0.47 2.58 | 0.00 0.06 0.10 | 0.05 0.00 | -2.88 -2.92", "C5 | 0.00 0.61 -2.66 | 0.00 -0.01 -0.04 | 0.00 0.00 | -2.86 -2.85", "Si2 | 0.00 2.27 3.15 | 0.00 0.02 0.04 | 0.01 0.00 | 2.84 2.87"]}, "curves_in_HSE06": {"columns": "x | Q in u½Å | the cell's energy in eV above its own minimum, of Al_Si–O_i(0) | of Al_Si–O_i(-1). Brackets mark a point that the curve leaves out, as one charge's electrons are changing their state there or before it, and a dash one that wasn't obtained.", "points": ["-2.01 | -3.65 | 2.616 | –", "-1.53 | -2.79 | 1.435 | (3.103)", "-1.05 | -1.90 | 0.625 | 2.280", "-0.49 | -0.88 | 0.128 | 1.525", "0.00 | 0.00 | 0.000 | 0.881", "0.25 | 0.45 | 0.036 | 0.561", "0.50 | 0.91 | 0.153 | 0.281", "0.75 | 1.36 | 0.364 | 0.079", "1.00 | 1.82 | 0.687 | 0.000", "1.34 | 2.44 | (1.329) | 0.196", "1.59 | 2.88 | (1.941) | 0.639", "1.83 | 3.32 | – | 1.443", "2.06 | 3.74 | – | 2.651"]}, "host_crystal": {"primitive_cell_Å": ["3.0779 0.0000 0.0000", "-1.5390 2.6655 0.0000", "0.0000 0.0000 10.0772"], "supercell_matrix": [[0, 4, 0], [2, -1, -1], [-5, -2, 0]], "nearest_image_Å": 12.3, "means_over_directions_in_r²SCAN": {"optical_permittivity": 6.64, "static_permittivity": 10.0, "mean_longitudinal_optical_phonon_meV": 121}, "masses_of_one_band_and_valley_in_HSE06": {"electron": {"density_of_states": 0.35, "harmonic_mean": 0.34}, "hole": {"density_of_states": 1.6, "harmonic_mean": 0.68}}}, "notes_on_the_results": {"notes_with_values_in_HSE06_unless_they_name_another_method": ["This Al_Si–O_i(-1) lies 0.04 eV above the lowest that was found at that charge. The level between the two charges' lowest states is at 1.43 eV from the valence band's edge.", "When the lowest Al_Si–O_i(-1) was given a hole, it relaxed to a state 1.00 eV above the lowest Al_Si–O_i(0).", "In DD-r²SCAN and HISS the range of the hole's barrier includes an extension from a point at which two orbitals seem to mix, which tends to be too high."]}, "run_times": ["HSE06 relaxation and search for lower electronic states in our DFT code, 4 runs (161 atoms): 24 to 42 s each on one H100.", "HSE06 in our DFT code: both charges' relaxations, the points of both curves, and the searches for lower electronic states (161 atoms): 199 s on one H100.", "HSE06 relaxation of the perfect supercell, and band edges in the primitive cell, in our DFT code (160 atoms): 17 s on one H200.", "HSE06 electron–phonon couplings with the band edges in our DFT code (161 atoms): 175 s on one H100.", "DD-r²SCAN in our DFT code: both charges' relaxations, the points of both curves, and the searches for lower electronic states (161 atoms): 259 s on one H100.", "DD-r²SCAN relaxation of the perfect supercell, and band edges in the primitive cell, in our DFT code (160 atoms): 22 s on one H200.", "HISS in our DFT code: both charges' relaxations, the points of both curves, and the searches for lower electronic states (161 atoms): 259 s on one H100.", "HISS relaxation of the perfect supercell, and band edges in the primitive cell, in our DFT code (160 atoms): 24 s on one H200.", "r²SCAN in our DFT code: both charges' relaxations, the points of both curves, and the searches for lower electronic states (161 atoms): 1,324 s on 32 vCPUs (AMD EPYC 9755).", "r²SCAN relaxation of the perfect supercell, and band edges in the primitive cell, in our DFT code (160 atoms): 27 s on 32 vCPUs (AMD EPYC)."]}